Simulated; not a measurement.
{"formula": "YNb2O5N", "space_group": "P1", "property": "band gap", "method": {"name": "HSE06, without phonons or spin–orbit coupling, but for the values that name the coupling", "program": "dft", "known_error": "In our tests on 25 oxides of early transition metals to which it gave 2 to 4 eV, HSE06 missed the measured gap, mostly an edge of absorption, by 0.4 eV on average, and was usually too wide."}, "notes": ["Coordinates of k are in the reciprocal axes of the conventional cell."], "values": {"band_gap_eV": 3.64, "gap_type": "direct", "valence_top_at": "zone-boundary point k = (0, 0, 0.5)", "conduction_bottom_at": "zone-boundary point k = (0, 0, 0.5)", "least_direct_gap_eV": 3.64, "band_gap_with_spin_orbit_eV": 3.63}, "structure": {"cell": {"a": 5.247, "b": 5.651, "c": 14.889, "alpha": 90.03, "beta": 89.9, "gamma": 89.58}, "sites": [["Y", "1a", 0, 0, 0], ["Y", "1a", -0.0007, 0.5036, 0.4956], ["Y", "1a", 0.4774, 0.9722, 0.4978], ["Y", "1a", 0.4821, 0.4719, 0.9998], ["Nb", "1a", 0.0491, 0.5434, 0.8291], ["Nb", "1a", 0.0604, 0.0406, 0.659], ["Nb", "1a", 0.4412, 0.4334, 0.3247], ["Nb", "1a", 0.441, 0.9338, 0.1699], ["Nb", "1a", 0.5343, 0.4213, 0.6566], ["Nb", "1a", 0.5589, 0.9217, 0.833], ["Nb", "1a", 0.9214, 0.5497, 0.1638], ["Nb", "1a", 0.9215, 0.05, 0.3307], ["O", "1a", 0.1087, 0.877, 0.2386], ["O", "1a", 0.1105, 0.3779, 0.2537], ["O", "1a", 0.158, 0.3235, 0.9126], ["O", "1a", 0.1982, 0.6798, 0.088], ["O", "1a", 0.2781, 0.7952, 0.9072], ["O", "1a", 0.2007, 0.1793, 0.4034], ["O", "1a", 0.3233, 0.1504, 0.0821], ["O", "1a", 0.3219, 0.6518, 0.4095], ["O", "1a", 0.3756, 0.5962, 0.7597], ["O", "1a", 0.3815, 0.0921, 0.7443], ["O", "1a", 0.659, 0.1435, 0.9148], ["O", "1a", 0.6606, 0.6444, 0.58], ["O", "1a", 0.7572, 0.1674, 0.5937], ["O", "1a", 0.7743, 0.666, 0.9084], ["O", "1a", 0.7096, 0.3067, 0.4061], ["O", "1a", 0.7096, 0.8064, 0.0871], ["O", "1a", 0.8183, 0.8294, 0.4117], ["O", "1a", 0.8212, 0.328, 0.0813], ["O", "1a", 0.864, 0.3727, 0.7457], ["O", "1a", 0.8806, 0.8649, 0.764], ["N", "1a", 0.1589, 0.8125, 0.5852], ["N", "1a", 0.264, 0.2926, 0.5917], ["N", "1a", 0.6078, 0.6205, 0.2368], ["N", "1a", 0.6102, 0.121, 0.255]], "relaxed_in": "r²SCAN", "starting_structure": "a calculated one from the Materials Project"}, "ground_state": {"method": "r²SCAN", "program": "dft", "energy_above_hull_meV_per_atom": 59, "band_gap_eV": 2.81, "magnetic_order": "none"}, "notes_on_the_results": {"notes": ["The valence bands are as high at Γ, to within 0.01 eV.", "The gap with spin–orbit coupling is HSE06's, less the 0.01 eV that the coupling takes from the gap in r²SCAN on this structure."]}, "run_times": {"this_property": ["HSE06 single point with band energies (36 atoms, 24 k-points, bands at 7 k-points): 79 s on 32 vCPUs (AMD EPYC).", "r²SCAN+SOC single point with band energies (36 atoms, 24 k-points, with a search for the band edges over many further k-points): 2.9 min on 16 vCPUs (AMD EPYC).", "Together these used 89 vCPU-minutes.", "Of these, the runs added for a study of the band edges with spin–orbit coupling (methods run: r²SCAN+SOC) used 47 vCPU-minutes.", "A calculation may also rest on runs that weren't added for it."]}}